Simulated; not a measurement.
{"formula": "Pb5ZrTi4O15", "space_group": "Cmm2", "property": "point defect", "of": {"defect": "Ti on Zr's site"}, "method": {"name": "HSE06 supercell at one k-point, with the atoms held where r²SCAN left them after a search in PBEsol, and corrected for its size", "program": "VASP 6.6.1, with our DFT code for the band gap and the permittivities, and pydefect 0.10.1 for the correction"}, "notes": ["Charges from +2 to −2 were calculated, in a supercell of 100 atoms whose images lie 10.4 Å apart. There, at one mean-value k-point, away from Γ, VASP relaxed 16 defect structures with PBEsol, and then, with r²SCAN, the best at each charge that the defect held. A relaxation stops, often at its first step in the second functional, once it is predicted to gain under 4 meV more in the first or 8 meV in the second, and that gain is counted. One that runs out of steps may have up to 50 meV left. The size correction (after Kumagai and Oba) uses a static permittivity of 19 to 84 by axis.", "An electron that might trap itself beside it wasn't sought. This Ti has no valence electron left to give once the defect's charge is 0, so at +2 the further holes are on the host's atoms. Only the nearest neighbours are listed, so longer bonds may be left out.", "In such a compound of Pb and Ti, HSE06's gap may be too wide as well as too narrow, and the levels' depths err with it.", "The remaining notes are on the crystal's structure and ground state.", "The gap in r²SCAN is typically 20 to 30% too narrow, by our tests."], "caution": "Some of these results are doubtful; see the notes after them.", "values": {"host_band_gap_eV": 3.21, "stable_charges": null, "transition_levels": [{"charges": "+2/0", "above_valence_band_eV": null, "below_conduction_band_eV": null}]}, "structure": {"cell": {"a": 5.526, "b": 27.645, "c": 4.381}, "sites": [["Pb", "2a", 0, 0, 0], ["Pb", "4e", 0, 0.2004, -0.0056], ["Pb", "4e", 0, 0.3974, 0.9962], ["Zr", "2b", 0, 0.5, 0.4433], ["Ti", "4e", 0, 0.1025, 0.4478], ["Ti", "4e", 0, 0.2991, 0.4461], ["O", "2b", 0, 0.5, 0.8924], ["O", "4c", 0.25, 0.25, 0.3507], ["O", "4e", 0, 0.103, 0.8459], ["O", "4e", 0, 0.2997, 0.8443], ["O", "8f", 0.2403, 0.0529, 0.3517], ["O", "8f", 0.2484, 0.3485, 0.3477]], "relaxed_in": "r²SCAN", "starting_structure": "a calculated one from the Materials Project"}, "ground_state": {"method": "r²SCAN", "program": "our DFT code", "energy_above_hull_meV_per_atom": 10, "magnetic_order": "none"}, "notes_on_the_results": {"notes": ["VASP then ran HSE06 on four of the defect's structures and on the perfect cell, with the atoms held. Those are the states that were stable in r²SCAN or might become so, with any other spin that lay lowest in PBEsol but that neither of the two could hold, and the hybrid hasn't tested any other charge. The valence-band top is the perfect cell's highest level, moved by r²SCAN's step from its k-point to the true top, and the gap of 3.2 eV is HSE06's by our DFT code. These values leave out spin–orbit coupling, which narrows the ground state's gap by 0.03 eV.", "The study in r²SCAN has these doubts. At a charge of +2, but for the move of the valence-band top to HSE06's, holes are bound hardly more deeply than in the perfect crystal, if at all, and may lie on the host. So that charge isn't counted. Whether a charge more positive than 0 is stable isn't known, since that turns on an energy that this method can't give. The hybrid ran only on its structures, so a level beside a charge of +2 isn't settled here either.", "A carrier is widely spread in the hybrid. In so small a cell its exchange with itself and the size correction then make its level too deep, so that isn't settled.", "A charge of −1 isn't counted, since its last carriers are probably the band's own, which only so small a cell holds near the defect.", "As the Fermi level rises through the gap, the defect's charge seems to go from +2 to 0, then −1. (+2/0) isn't settled, and came out 0.03 eV above the valence-band top and 3.18 eV below the conduction-band bottom. It takes more than one electron at once (negative U), and there the charge +1 lies 0.26 eV higher. (0/−1) isn't settled, and came out 3.20 eV above the valence-band top and 0.01 eV below the conduction-band bottom.", "Counting from the valence-band top, the study from r²SCAN's energies, in the same gap, has (+2/0) at 0.01 eV. Not all of that study's levels are settled.", "At a charge of 0, it has 5 O at 1.78 to 2.00 Å, where Zr had 5 O at 1.97 to 2.09 Å. At a charge of −1, with one unpaired electron, it has 5 O at 1.79 to 2.00 Å, where Zr had 5 O at 1.97 to 2.09 Å. At a charge of +2, it has 5 O at 1.77 to 2.02 Å, where Zr had 5 O at 1.97 to 2.09 Å.", "At a charge of −1 a carrier has a wide orbital, which in so small a cell gains up to 0.10 eV too much by exchange with itself, so it may be bound that much less.", "Where Ti has a partly filled d or f shell, its levels are less sure, since its structures and spins come from semilocal functionals, and a hybrid too can misplace such a shell. That near the valence-band top, and at so high a charge, (+2/0) may not lie in the gap at all, given the error of the correction for the cell's size."], "on_the_method": {"known_error": "This sort of defect wasn't checked systematically, but donors' levels deeper than 0.1 eV were 0.3 eV from measured ones on average, and anion vacancies' 0.5 eV."}}, "run_times": {"this_property": ["Our DFT code, r²SCAN single point (25 atoms, 30 k-points): 22 s on 4 vCPUs (AMD EPYC).", "Our DFT code, HSE06 single point with band energies (25 atoms, 30 k-points, bands at 4 k-points): 4.1 min on 16 vCPUs (AMD EPYC).", "Our DFT code, r²SCAN single point with band energies (25 atoms, 72 k-points, bands at 4 k-points): 44 s on 4 vCPUs (AMD EPYC).", "Our DFT code, r²SCAN DFPT Γ-point phonons, permittivity and Born charges with their ground state (25 atoms, 30 k-points, further k-points of its own for the field's response): 2.4 min on 16 vCPUs (AMD EPYC).", "Our DFT code, r²SCAN DFPT Γ-point phonons with their ground state (25 atoms, 100 k-points): 3.1 min on 16 vCPUs (AMD EPYC).", "pydefect, finite-size charge corrections, 24 runs: 2 to 10 s each on 4 vCPUs, summing to 93 s.", "Its runs, timed or not, include those on the perfect crystal, and the semilocal search for the defect's structures."]}}